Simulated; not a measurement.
{"material": "LaC₂ on Si(111)", "family": "metallic compounds on silicon and germanium", "design": {"semiconductor": "Si", "face": "(111)", "contact": "LaC2"}, "name": "LaC₂ on Si(111)", "semiconductor": "Si", "semiconductor_face": "(111)", "contact": "LaC2", "contact_structure": "relaxed from COD 4124622", "contact_space_group": "I4/mmm", "spin": "none, so any magnetic order is left out", "terminating_element": null, "segregated_element": null, "method": "Periodic cells of alternating semiconductor and contact, each with two interfaces and its own orientation of the contact, which takes the strain. The learned potential PET-MAD chose each cell's endings and arrangement. Our DFT code then relaxed all but the semiconductor's middle in r²SCAN (PAW, 480 eV). A barrier joins r²SCAN's Fermi level to the bulk's HSE06 band edges through the electrostatic potential in that middle, with spin–orbit coupling in the valence edge. It and the interface energy are means of the cell's two interfaces. The interface energy is against the bulk semiconductor and the strained contact, whose strain energy is the learned potential's, at the chemical potentials given, which are in the middle of any range that is left free, and against the pure element for any added atoms. That with no reservoir has each cell at the potentials that favour it least, of those that the two crystals allow. A relaxation has settled once its forces are under 0.12 eV/Å and the next step promises under 0.03 eV, or once they are under 0.35 eV/Å and two steps have gained under 0.03 eV.", "check_against_measurements": {"summary": "This method failed its comparison with measurements on such contacts. Against published barriers of 12 compound contacts on Si and Ge, half of them sputtered nitrides and most with one reading, it was 0.30 eV off (root mean square). The difference between two contacts was 0.36 eV off, which is worse than the 0.26 eV of predicting none, and had the right sign in only 7 of 18 pairs that differ by 0.2 eV or more. Three of the nitrides, including the worst miss, had an amorphous layer at the interface, which the calculation lacks, but it fails without them too. SiGe and interface energies are unchecked. So these values are this method's, and aren't known to be a real contact's.", "properties": {}}, "notes": ["every interface is clean and at 0 K; the search lets the outer 3 to 4 Å of each crystal mix, which for a reactive metal can take up most or all of the contact, as that may be only 11 Å thick", "the search is short and can miss the lowest arrangement, and the barriers have no image lowering or band bending", "the k-mesh is shifted to leave out the zone's centre, so states at a band's very edge aren't sampled; a negative barrier means that the Fermi level lies in the band, and its size is rough", "VASP supplied the band edges' small steps from the k-mesh to the true extrema, and the spin–orbit shift"], "caution": "Some of these results are doubtful; see the notes after them.", "electron_barrier_eV": 0.23, "hole_barrier_eV": 0.89, "hse06_band_gap_eV": 1.12, "interface_energy_J_per_m2": 0.07, "interface_energy_with_no_reservoir_J_per_m2": 0.47, "values_are": "means over the cells", "cells_without_a_result": 0, "barrier_standard_error_eV": 0.2, "barrier_standard_error_is": "from the difference between a cell's two interfaces", "chemical_potentials_against_the_elements_eV": {"Si": 0.0, "La": -0.6, "C": -0.3}, "cells": [{"contact_face": "(100)", "contact_strains_percent": [1.3, -2.7], "area_angstrom2": 51.3, "formula": "C20La14Si68", "electron_barrier_eV": 0.14, "hole_barrier_eV": 0.98, "interface_energy_J_per_m2": 0.05, "rough_electron_barriers_at_the_semiconductors_upper_and_lower_faces_from_the_field_in_its_middle_eV": [0.22, 0.06], "k_mesh": [4, 4, 1], "largest_force_eV_per_angstrom": 0.058, "relaxation_settled": true, "thickest_mixed_layer_angstrom": 0.0, "contact_atoms": 34, "contact_atoms_over_3.6_angstrom_from_the_semiconductors": 26, "structure_from_the_learned_potential": {"lattice_angstrom": [[7.693, 0.0, 0.0], [-3.846, 6.662, 0.0], [2.193, -0.943, 39.19]], "species": ["C", "C", "La", "La", "C", "C", "La", "La", "Si", "Si", "Si", "Si", "Si", "Si", "Si", "Si", "Si", "Si", "Si", "Si", "Si", "Si", "Si", "Si", "Si", "Si", "Si", "Si", "Si", "Si", "Si", "Si", "Si", "Si", "Si", "Si", "Si", "Si", "Si", "Si", "Si", "Si", "Si", "Si", "Si", "Si", "Si", "Si", "Si", "Si", "Si", "Si", "Si", "Si", "Si", "Si", "Si", "Si", "Si", "Si", "Si", "Si", "Si", "Si", "Si", "Si", "Si", "Si", "Si", "Si", "Si", "Si", "Si", "Si", "Si", "Si", "La", "La", "La", "La", "C", "C", "C", "C", "La", "La", "C", "C", "C", "C", "La", "La", "C", "C", "C", "C", "La", "La", "C", "C", "C", "C"], "cartesian_positions_angstrom": [[-2.483, 5.231, -16.334], [-0.56, 1.9, -16.334], [-0.137, 6.586, -16.333], [1.786, 3.255, -16.333], [4.096, 4.586, -16.209], [6.019, 1.255, -16.209], [5.645, 3.262, -14.299], [3.722, 6.593, -14.299], [2.977, 1.718, -13.732], [1.054, 5.049, -13.732], [0.808, 2.687, -13.521], [-1.115, 6.018, -13.521], [3.775, 2.172, -11.468], [1.852, 5.503, -11.468], [0.038, 2.236, -11.36], [-1.885, 5.568, -11.36], [5.734, 3.305, -10.692], [3.811, 6.636, -10.692], [1.95, 3.339, -10.521], [0.026, 6.67, -10.521], [5.767, 3.328, -8.294], [3.844, 6.659, -8.294], [1.94, 3.338, -8.195], [0.017, 6.669, -8.195], [3.865, 4.45, -7.464], [5.788, 1.119, -7.464], [-0.002, 4.437, -7.463], [1.921, 1.106, -7.463], [1.923, 1.11, -5.104], [0.0, 4.442, -5.104], [5.77, 1.11, -5.104], [3.846, 4.442, -5.104], [3.846, 2.221, -4.318], [1.923, 5.552, -4.318], [0.0, 2.221, -4.318], [-1.923, 5.552, -4.318], [3.846, 2.221, -1.963], [1.923, 5.552, -1.963], [0.0, 2.221, -1.963], [-1.923, 5.552, -1.963], [-1.923, 3.331, -1.178], [-3.846, 6.662, -1.178], [1.923, 3.331, -1.178], [0.0, 6.662, -1.178], [-1.923, 3.331, 1.178], [-3.846, 6.662, 1.178], [1.923, 3.331, 1.178], [0.0, 6.662, 1.178], [0.0, 4.442, 1.963], [1.923, 1.11, 1.963], [3.846, 4.442, 1.963], [5.77, 1.11, 1.963], [0.0, 4.442, 4.318], [1.923, 1.11, 4.318], [3.846, 4.442, 4.318], [5.77, 1.11, 4.318], [1.923, 5.552, 5.104], [3.846, 2.221, 5.104], [-1.923, 5.552, 5.104], [0.0, 2.221, 5.104], [1.935, 5.563, 7.437], [3.858, 2.231, 7.437], [-1.951, 5.537, 7.49], [-0.029, 2.205, 7.492], [1.924, 3.336, 8.157], [3.847, 0.004, 8.156], [5.749, 3.322, 8.329], [3.828, 6.651, 8.328], [1.937, 3.346, 10.48], [3.861, 0.016, 10.48], [5.681, 3.284, 10.729], [3.757, 6.617, 10.729], [0.044, 4.473, 11.228], [1.968, 1.142, 11.228], [3.702, 4.363, 11.654], [5.624, 1.031, 11.657], [0.138, 2.306, 13.175], [-1.786, 5.637, 13.174], [4.014, 2.328, 14.853], [2.091, 5.66, 14.853], [-1.385, 3.654, 14.978], [0.539, 0.323, 14.978], [-0.247, 4.311, 15.002], [1.677, 0.98, 15.002], [-1.742, 5.67, 16.897], [0.182, 2.339, 16.897], [4.434, 0.348, 16.82], [2.511, 3.679, 16.82], [5.549, 0.994, 16.833], [3.626, 4.326, 16.833], [2.111, 5.671, 18.846], [4.034, 2.34, 18.846], [0.595, 0.358, 18.924], [-1.328, 3.689, 18.924], [1.705, 1.0, 18.92], [-0.218, 4.331, 18.92], [-1.742, 5.67, 20.943], [0.181, 2.339, 20.943], [4.435, 0.352, 20.86], [2.512, 3.683, 20.861], [5.549, 0.996, 20.865], [3.626, 4.327, 20.865]]}, "structure_relaxed_in_r2scan": {"lattice_angstrom": [[7.693, 0.0, 0.0], [-3.846, 6.662, 0.0], [2.158, -0.955, 39.36]], "species": ["C", "C", "La", "La", "C", "C", "La", "La", "Si", "Si", "Si", "Si", "Si", "Si", "Si", "Si", "Si", "Si", "Si", "Si", "Si", "Si", "Si", "Si", "Si", "Si", "Si", "Si", "Si", "Si", "Si", "Si", "Si", "Si", "Si", "Si", "Si", "Si", "Si", "Si", "Si", "Si", "Si", "Si", "Si", "Si", "Si", "Si", "Si", "Si", "Si", "Si", "Si", "Si", "Si", "Si", "Si", "Si", "Si", "Si", "Si", "Si", "Si", "Si", "Si", "Si", "Si", "Si", "Si", "Si", "Si", "Si", "Si", "Si", "Si", "Si", "La", "La", "La", "La", "C", "C", "C", "C", "La", "La", "C", "C", "C", "C", "La", "La", "C", "C", "C", "C", "La", "La", "C", "C", "C", "C"], "cartesian_positions_angstrom": [[-2.392, 5.272, -16.5], [-0.469, 1.94, -16.5], [-0.09, 6.61, -16.47], [1.833, 3.279, -16.47], [4.166, 4.631, -16.346], [6.089, 1.3, -16.346], [5.622, 3.243, -14.546], [3.699, 6.574, -14.546], [2.96, 1.697, -13.737], [1.036, 5.028, -13.737], [0.767, 2.647, -13.544], [-1.156, 5.978, -13.544], [3.746, 2.156, -11.453], [1.823, 5.487, -11.453], [0.042, 2.227, -11.351], [-1.882, 5.558, -11.351], [5.724, 3.29, -10.7], [3.801, 6.621, -10.7], [1.932, 3.33, -10.496], [0.009, 6.661, -10.496], [5.759, 3.321, -8.301], [3.836, 6.652, -8.301], [1.938, 3.336, -8.175], [0.015, 6.668, -8.175], [3.864, 4.45, -7.456], [5.788, 1.119, -7.456], [-0.016, 4.432, -7.459], [1.908, 1.101, -7.459], [1.923, 1.11, -5.104], [0.0, 4.442, -5.104], [5.77, 1.11, -5.104], [3.846, 4.442, -5.104], [3.846, 2.221, -4.318], [1.923, 5.552, -4.318], [0.0, 2.221, -4.318], [-1.923, 5.552, -4.318], [3.846, 2.221, -1.963], [1.923, 5.552, -1.963], [0.0, 2.221, -1.963], [-1.923, 5.552, -1.963], [-1.923, 3.331, -1.178], [-3.846, 6.662, -1.178], [1.923, 3.331, -1.178], [0.0, 6.662, -1.178], [-1.923, 3.331, 1.178], [-3.846, 6.662, 1.178], [1.923, 3.331, 1.178], [0.0, 6.662, 1.178], [0.0, 4.442, 1.963], [1.923, 1.11, 1.963], [3.846, 4.442, 1.963], [5.77, 1.11, 1.963], [0.0, 4.442, 4.318], [1.923, 1.11, 4.318], [3.846, 4.442, 4.318], [5.77, 1.11, 4.318], [1.923, 5.552, 5.104], [3.846, 2.221, 5.104], [-1.923, 5.552, 5.104], [0.0, 2.221, 5.104], [1.933, 5.557, 7.436], [3.856, 2.226, 7.436], [-1.952, 5.544, 7.48], [-0.029, 2.213, 7.48], [1.92, 3.33, 8.162], [3.844, -0.001, 8.162], [5.745, 3.329, 8.307], [3.822, 6.66, 8.307], [1.94, 3.338, 10.484], [3.864, 0.006, 10.484], [5.668, 3.304, 10.686], [3.745, 6.636, 10.686], [0.033, 4.462, 11.231], [1.956, 1.131, 11.231], [3.696, 4.394, 11.624], [5.619, 1.063, 11.624], [0.094, 2.28, 13.204], [-1.829, 5.611, 13.204], [4.028, 2.339, 15.033], [2.104, 5.67, 15.033], [-1.342, 3.673, 15.011], [0.581, 0.342, 15.011], [-0.202, 4.338, 15.048], [1.722, 1.007, 15.048], [-1.722, 5.682, 16.94], [0.202, 2.351, 16.94], [4.454, 0.353, 16.95], [2.53, 3.684, 16.95], [5.572, 1.006, 16.931], [3.649, 4.337, 16.931], [2.121, 5.666, 18.954], [4.044, 2.335, 18.953], [0.592, 0.371, 18.965], [-1.331, 3.702, 18.965], [1.708, 0.996, 18.969], [-0.216, 4.327, 18.969], [-1.726, 5.68, 21.007], [0.198, 2.349, 21.007], [4.45, 0.363, 20.929], [2.527, 3.694, 20.929], [5.573, 1.0, 20.954], [3.65, 4.332, 20.954]]}}, {"contact_face": "(101)", "contact_strains_percent": [0.3, -3.7], "area_angstrom2": 102.5, "formula": "C56La37Si125", "electron_barrier_eV": 0.32, "hole_barrier_eV": 0.8, "interface_energy_J_per_m2": 0.1, "rough_electron_barriers_at_the_semiconductors_upper_and_lower_faces_from_the_field_in_its_middle_eV": [0.71, -0.07], "k_mesh": [4, 2, 1], "largest_force_eV_per_angstrom": 0.097, "relaxation_settled": true, "thickest_mixed_layer_angstrom": 1.4, "contact_atoms": 93, "contact_atoms_over_3.6_angstrom_from_the_semiconductors": 76, "structure_from_the_learned_potential": {"lattice_angstrom": [[-7.693, 0.0, 0.0], [3.846, -13.324, 0.0], [2.901, 0.343, 41.245]], "species": ["C", "C", "C", "C", "C", "C", "C", "C", "C", "C", "C", "C", "C", "C", "La", "La", "La", "La", "La", "La", "La", "Si", "Si", "Si", "Si", "Si", "Si", "Si", "Si", "Si", "La", "Si", "Si", "Si", "Si", "La", "Si", "Si", "Si", "Si", "Si", "Si", "Si", "Si", "Si", "Si", "Si", "Si", "Si", "Si", "Si", "Si", "Si", "Si", "Si", "Si", "Si", "Si", "Si", "Si", "Si", "Si", "Si", "Si", "Si", "Si", "Si", "Si", "Si", "Si", "Si", "Si", "Si", "Si", "Si", "Si", "Si", "Si", "Si", "Si", "Si", "Si", "Si", "Si", "Si", "Si", "Si", "Si", "Si", "Si", "Si", "Si", "Si", "Si", "Si", "Si", "Si", "Si", "Si", "Si", "Si", "Si", "Si", "Si", "Si", "Si", "Si", "Si", "Si", "Si", "Si", "Si", "Si", "Si", "Si", "Si", "Si", "Si", "Si", "Si", "Si", "Si", "Si", "Si", "Si", "Si", "Si", "Si", "Si", "Si", "Si", "Si", "Si", "Si", "Si", "Si", "Si", "Si", "Si", "Si", "Si", "Si", "Si", "Si", "Si", "Si", "Si", "Si", "La", "La", "La", "La", "La", "La", "La", "C", "C", "C", "C", "C", "C", "C", "C", "C", "C", "C", "C", "C", "C", "La", "La", "La", "La", "La", "La", "La", "C", "C", "C", "C", "C", "C", "C", "C", "C", "C", "C", "C", "C", "C", "La", "La", "La", "La", "La", "La", "La", "C", "C", "C", "C", "C", "C", "C", "C", "C", "C", "C", "C", "C", "C", "La", "La", "La", "La", "La", "La", "La"], "cartesian_positions_angstrom": [[-3.636, -1.396, -15.754], [-3.635, -12.676, -15.765], [0.143, -10.808, -15.747], [-3.623, -8.992, -15.648], [0.133, -3.309, -15.637], [0.213, -7.031, -15.586], [-3.706, -5.104, -15.581], [2.914, -12.664, -15.159], [-4.775, -1.393, -15.124], [-0.935, -10.837, -15.015], [-0.896, -7.027, -14.922], [-4.698, -9.045, -14.935], [-0.948, -3.277, -14.908], [-4.778, -5.07, -14.848], [-7.027, -1.261, -13.991], [0.648, -12.777, -13.966], [-3.172, -7.051, -13.678], [0.748, -9.001, -13.704], [-3.139, -3.18, -13.652], [0.694, -5.151, -13.546], [-3.039, -10.89, -13.605], [2.562, -13.045, -11.768], [-1.51, -8.876, -11.717], [-5.276, -0.358, -11.719], [-1.796, -5.199, -11.544], [2.099, -7.321, -11.497], [-0.262, -6.967, -10.772], [2.412, -9.55, -10.743], [-5.107, -3.91, -10.679], [-3.122, -0.767, -10.635], [-0.072, -2.344, -10.544], [-3.186, -12.58, -10.525], [-3.932, -5.977, -10.513], [-2.908, -3.168, -10.445], [-3.004, -10.109, -10.376], [-0.078, -11.183, -10.3], [-0.052, -6.708, -8.371], [1.938, -9.917, -8.334], [-5.717, -3.412, -8.332], [-3.713, -13.277, -8.286], [-3.669, -0.095, -8.276], [-3.837, -6.608, -8.251], [-1.998, -3.358, -8.214], [-2.045, -10.031, -8.16], [0.022, -2.233, -7.527], [-0.047, -8.892, -7.506], [2.022, -12.18, -7.5], [-5.82, -5.608, -7.474], [-1.791, -12.267, -7.441], [-1.906, -5.579, -7.45], [-3.893, -8.82, -7.423], [-3.877, -2.244, -7.403], [0.0, -2.221, -5.104], [1.923, -12.214, -5.104], [0.0, -8.883, -5.104], [-3.846, -2.221, -5.104], [-1.923, -12.214, -5.104], [-3.846, -8.883, -5.104], [-5.77, -5.552, -5.104], [-1.923, -5.552, -5.104], [-5.77, -1.11, -4.318], [-3.846, -11.104, -4.318], [1.923, -7.773, -4.318], [-1.923, -1.11, -4.318], [0.0, -11.104, -4.318], [-1.923, -7.773, -4.318], [-3.846, -4.442, -4.318], [0.0, -4.442, -4.318], [-5.77, -1.11, -1.963], [-3.846, -11.104, -1.963], [1.923, -7.773, -1.963], [-1.923, -1.11, -1.963], [0.0, -11.104, -1.963], [-1.923, -7.773, -1.963], [-3.846, -4.442, -1.963], [0.0, -4.442, -1.963], [-3.846, 0.0, -1.178], [-1.923, -9.993, -1.178], [-3.846, -6.662, -1.178], [0.0, 0.0, -1.178], [1.923, -9.993, -1.178], [0.0, -6.662, -1.178], [-1.923, -3.331, -1.178], [-5.77, -3.331, -1.178], [-3.846, 0.0, 1.178], [-1.923, -9.993, 1.178], [-3.846, -6.662, 1.178], [0.0, 0.0, 1.178], [1.923, -9.993, 1.178], [0.0, -6.662, 1.178], [-1.923, -3.331, 1.178], [-5.77, -3.331, 1.178], [1.923, -12.214, 1.963], [0.0, -8.883, 1.963], [-1.923, -5.552, 1.963], [-1.923, -12.214, 1.963], [-3.846, -8.883, 1.963], [-5.77, -5.552, 1.963], [0.0, -2.221, 1.963], [-3.846, -2.221, 1.963], [1.923, -12.214, 4.318], [0.0, -8.883, 4.318], [-1.923, -5.552, 4.318], [-1.923, -12.214, 4.318], [-3.846, -8.883, 4.318], [-5.77, -5.552, 4.318], [0.0, -2.221, 4.318], [-3.846, -2.221, 4.318], [-3.846, -11.104, 5.104], [1.923, -7.773, 5.104], [0.0, -4.442, 5.104], [0.0, -11.104, 5.104], [-1.923, -7.773, 5.104], [-3.846, -4.442, 5.104], [-5.77, -1.11, 5.104], [-1.923, -1.11, 5.104], [-3.832, -11.082, 7.457], [-1.95, -1.097, 7.456], [0.02, -4.441, 7.457], [0.036, -11.127, 7.462], [-1.961, -7.788, 7.462], [-5.804, -1.138, 7.466], [-3.833, -4.445, 7.469], [1.902, -7.756, 7.471], [-1.894, -3.317, 8.211], [3.819, -13.299, 8.213], [-0.057, -6.662, 8.225], [-1.873, -10.019, 8.235], [-3.897, -0.03, 8.259], [1.942, -9.971, 8.26], [-3.868, -6.658, 8.284], [-5.751, -3.358, 8.294], [-1.794, -3.26, 10.551], [3.733, -13.23, 10.555], [-0.194, -6.653, 10.572], [-1.76, -10.07, 10.59], [-3.982, -0.083, 10.626], [1.996, -9.943, 10.626], [-3.905, -6.662, 10.664], [-5.725, -3.396, 10.681], [1.729, -12.18, 11.358], [-3.633, -8.939, 11.369], [0.119, -2.08, 11.397], [-5.96, -5.699, 11.447], [-3.733, -2.333, 11.466], [0.079, -8.818, 11.475], [-2.045, -5.403, 11.479], [-2.04, -12.26, 11.514], [-1.016, -10.478, 13.893], [-0.875, -6.766, 13.917], [-4.876, -0.93, 13.917], [-4.698, -4.705, 13.942], [-1.124, -3.022, 13.953], [3.062, -12.458, 13.978], [-4.974, -8.517, 13.976], [-3.173, -6.706, 15.121], [-3.217, -10.44, 15.137], [0.704, -4.791, 15.152], [0.721, -12.408, 15.143], [-7.053, -1.085, 15.188], [-3.233, -2.836, 15.26], [0.603, -8.637, 15.28], [-0.398, -12.391, 15.798], [-4.263, -6.683, 15.833], [-0.4, -4.824, 15.839], [-4.311, -10.456, 15.841], [-0.467, -1.069, 15.87], [-4.347, -2.834, 15.927], [-0.516, -8.632, 15.938], [-6.569, -2.9, 17.224], [-2.699, -4.802, 17.211], [1.154, -6.697, 17.218], [-2.737, -8.597, 17.21], [1.155, -10.512, 17.212], [-2.689, -12.404, 17.186], [-2.695, -0.98, 17.22], [-1.135, -2.907, 18.66], [-4.955, -4.804, 18.649], [-1.109, -6.691, 18.645], [-4.976, -8.602, 18.656], [-1.106, -10.53, 18.636], [2.778, -12.407, 18.635], [-4.954, -0.962, 18.644], [-2.223, -2.902, 19.333], [-6.043, -4.797, 19.326], [-2.201, -6.696, 19.314], [1.631, -8.603, 19.332], [-2.194, -10.503, 19.309], [1.696, -12.406, 19.321], [-6.043, -0.99, 19.314], [-4.468, -2.9, 20.729], [-0.62, -4.803, 20.73], [-4.464, -6.698, 20.722], [-0.614, -8.595, 20.716], [-4.436, -10.495, 20.716], [-0.577, -12.408, 20.703], [-0.598, -0.998, 20.712], [-6.729, -2.911, 22.124], [-2.894, -4.825, 22.127], [0.963, -6.694, 22.114], [-2.861, -8.567, 22.108], [1.002, -10.49, 22.102], [-2.825, -12.415, 22.088], [-2.849, -1.0, 22.095], [-0.126, -2.934, 22.795], [-3.974, -4.829, 22.816], [-0.107, -6.685, 22.817], [-3.944, -8.546, 22.793], [-0.096, -10.474, 22.76], [-3.921, -12.414, 22.749], [-3.938, -1.015, 22.768], [-2.384, -2.93, 24.234], [-6.223, -4.803, 24.284], [-2.34, -6.688, 24.273], [1.508, -8.578, 24.224], [-2.355, -10.472, 24.178], [1.516, -12.409, 24.153], [-6.197, -1.02, 24.176]]}, "structure_relaxed_in_r2scan": {"lattice_angstrom": [[-7.693, 0.0, 0.0], [3.846, -13.324, 0.0], [2.886, 0.373, 41.305]], "species": ["C", "C", "C", "C", "C", "C", "C", "C", "C", "C", "C", "C", "C", "C", "La", "La", "La", "La", "La", "La", "La", "Si", "Si", "Si", "Si", "Si", "Si", "Si", "Si", "Si", "La", "Si", "Si", "Si", "Si", "La", "Si", "Si", "Si", "Si", "Si", "Si", "Si", "Si", "Si", "Si", "Si", "Si", "Si", "Si", "Si", "Si", "Si", "Si", "Si", "Si", "Si", "Si", "Si", "Si", "Si", "Si", "Si", "Si", "Si", "Si", "Si", "Si", "Si", "Si", "Si", "Si", "Si", "Si", "Si", "Si", "Si", "Si", "Si", "Si", "Si", "Si", "Si", "Si", "Si", "Si", "Si", "Si", "Si", "Si", "Si", "Si", "Si", "Si", "Si", "Si", "Si", "Si", "Si", "Si", "Si", "Si", "Si", "Si", "Si", "Si", "Si", "Si", "Si", "Si", "Si", "Si", "Si", "Si", "Si", "Si", "Si", "Si", "Si", "Si", "Si", "Si", "Si", "Si", "Si", "Si", "Si", "Si", "Si", "Si", "Si", "Si", "Si", "Si", "Si", "Si", "Si", "Si", "Si", "Si", "Si", "Si", "Si", "Si", "Si", "Si", "Si", "Si", "La", "La", "La", "La", "La", "La", "La", "C", "C", "C", "C", "C", "C", "C", "C", "C", "C", "C", "C", "C", "C", "La", "La", "La", "La", "La", "La", "La", "C", "C", "C", "C", "C", "C", "C", "C", "C", "C", "C", "C", "C", "C", "La", "La", "La", "La", "La", "La", "La", "C", "C", "C", "C", "C", "C", "C", "C", "C", "C", "C", "C", "C", "C", "La", "La", "La", "La", "La", "La", "La"], "cartesian_positions_angstrom": [[-3.604, -1.436, -15.776], [-3.603, -12.703, -15.776], [0.186, -10.832, -15.763], [-3.577, -8.989, -15.671], [0.164, -3.338, -15.706], [0.233, -7.07, -15.616], [-3.694, -5.129, -15.624], [2.924, -12.717, -15.204], [-4.768, -1.447, -15.182], [-0.924, -10.853, -15.071], [-0.879, -7.056, -14.952], [-4.67, -9.027, -14.979], [-0.927, -3.336, -14.993], [-4.756, -5.088, -14.872], [-6.982, -1.321, -14.047], [0.679, -12.804, -14.04], [-3.123, -7.041, -13.692], [0.802, -9.034, -13.76], [-3.057, -3.218, -13.691], [0.707, -5.225, -13.545], [-2.986, -10.889, -13.657], [2.556, -13.02, -11.763], [-1.517, -8.868, -11.743], [-5.282, -0.318, -11.74], [-1.749, -5.152, -11.538], [2.111, -7.352, -11.49], [-0.293, -6.968, -10.788], [2.413, -9.563, -10.72], [-5.112, -3.899, -10.67], [-3.148, -0.716, -10.58], [-0.17, -2.416, -10.616], [-3.184, -12.576, -10.514], [-3.917, -5.967, -10.542], [-2.954, -3.094, -10.44], [-3.006, -10.083, -10.389], [-0.12, -11.14, -10.324], [-0.069, -6.692, -8.389], [1.936, -9.91, -8.316], [-5.729, -3.415, -8.324], [-3.744, -13.28, -8.273], [-3.707, -0.074, -8.256], [-3.849, -6.602, -8.268], [-2.017, -3.342, -8.217], [-2.062, -10.012, -8.149], [0.013, -2.234, -7.512], [-0.056, -8.872, -7.503], [2.005, -12.175, -7.485], [-5.827, -5.6, -7.478], [-1.83, -12.251, -7.431], [-1.921, -5.562, -7.454], [-3.911, -8.802, -7.423], [-3.897, -2.237, -7.407], [0.0, -2.221, -5.104], [1.923, -12.214, -5.104], [0.0, -8.883, -5.104], [-3.846, -2.221, -5.104], [-1.923, -12.214, -5.104], [-3.846, -8.883, -5.104], [-5.77, -5.552, -5.104], [-1.923, -5.552, -5.104], [-5.77, -1.11, -4.318], [-3.846, -11.104, -4.318], [1.923, -7.773, -4.318], [-1.923, -1.11, -4.318], [0.0, -11.104, -4.318], [-1.923, -7.773, -4.318], [-3.846, -4.442, -4.318], [0.0, -4.442, -4.318], [-5.77, -1.11, -1.963], [-3.846, -11.104, -1.963], [1.923, -7.773, -1.963], [-1.923, -1.11, -1.963], [0.0, -11.104, -1.963], [-1.923, -7.773, -1.963], [-3.846, -4.442, -1.963], [0.0, -4.442, -1.963], [-3.846, 0.0, -1.178], [-1.923, -9.993, -1.178], [-3.846, -6.662, -1.178], [0.0, 0.0, -1.178], [1.923, -9.993, -1.178], [0.0, -6.662, -1.178], [-1.923, -3.331, -1.178], [-5.77, -3.331, -1.178], [-3.846, 0.0, 1.178], [-1.923, -9.993, 1.178], [-3.846, -6.662, 1.178], [0.0, 0.0, 1.178], [1.923, -9.993, 1.178], [0.0, -6.662, 1.178], [-1.923, -3.331, 1.178], [-5.77, -3.331, 1.178], [1.923, -12.214, 1.963], [0.0, -8.883, 1.963], [-1.923, -5.552, 1.963], [-1.923, -12.214, 1.963], [-3.846, -8.883, 1.963], [-5.77, -5.552, 1.963], [0.0, -2.221, 1.963], [-3.846, -2.221, 1.963], [1.923, -12.214, 4.318], [0.0, -8.883, 4.318], [-1.923, -5.552, 4.318], [-1.923, -12.214, 4.318], [-3.846, -8.883, 4.318], [-5.77, -5.552, 4.318], [0.0, -2.221, 4.318], [-3.846, -2.221, 4.318], [-3.846, -11.104, 5.104], [1.923, -7.773, 5.104], [0.0, -4.442, 5.104], [0.0, -11.104, 5.104], [-1.923, -7.773, 5.104], [-3.846, -4.442, 5.104], [-5.77, -1.11, 5.104], [-1.923, -1.11, 5.104], [-3.833, -11.086, 7.456], [-1.944, -1.101, 7.455], [0.014, -4.45, 7.456], [0.039, -11.136, 7.458], [-1.955, -7.795, 7.458], [-5.805, -1.14, 7.464], [-3.83, -4.451, 7.468], [1.903, -7.763, 7.469], [-1.895, -3.318, 8.208], [3.823, -13.3, 8.214], [-0.055, -6.67, 8.217], [-1.867, -10.028, 8.216], [-3.895, -0.041, 8.249], [1.938, -9.975, 8.258], [-3.862, -6.665, 8.274], [-5.755, -3.364, 8.279], [-1.802, -3.253, 10.547], [3.735, -13.231, 10.552], [-0.178, -6.647, 10.561], [-1.774, -10.053, 10.56], [-3.968, -0.077, 10.61], [1.995, -9.938, 10.621], [-3.891, -6.668, 10.647], [-5.736, -3.39, 10.657], [1.728, -12.176, 11.362], [-3.628, -8.94, 11.39], [0.117, -2.069, 11.414], [-5.946, -5.696, 11.438], [-3.746, -2.331, 11.467], [0.061, -8.81, 11.471], [-2.031, -5.392, 11.467], [-2.024, -12.245, 11.485], [-1.05, -10.484, 13.882], [-0.891, -6.784, 13.916], [-4.884, -0.883, 13.912], [-4.713, -4.687, 13.955], [-1.135, -3.064, 13.967], [3.051, -12.459, 14.007], [-4.969, -8.482, 14.007], [-3.159, -6.676, 15.16], [-3.202, -10.446, 15.176], [0.718, -4.812, 15.183], [0.74, -12.393, 15.179], [-7.017, -1.06, 15.23], [-3.209, -2.83, 15.299], [0.629, -8.61, 15.331], [-0.407, -12.383, 15.798], [-4.265, -6.665, 15.857], [-0.412, -4.837, 15.84], [-4.316, -10.446, 15.853], [-0.462, -1.09, 15.862], [-4.358, -2.809, 15.906], [-0.533, -8.646, 15.911], [-6.557, -2.903, 17.233], [-2.673, -4.803, 17.237], [1.174, -6.686, 17.236], [-2.721, -8.596, 17.234], [1.164, -10.513, 17.224], [-2.665, -12.4, 17.204], [-2.679, -0.974, 17.223], [-1.11, -2.903, 18.693], [-4.935, -4.798, 18.68], [-1.095, -6.694, 18.669], [-4.953, -8.594, 18.696], [-1.09, -10.523, 18.66], [2.797, -12.408, 18.659], [-4.931, -0.965, 18.667], [-2.21, -2.89, 19.353], [-6.031, -4.802, 19.349], [-2.186, -6.693, 19.345], [1.638, -8.6, 19.35], [-2.181, -10.502, 19.334], [1.701, -12.404, 19.327], [-6.025, -0.988, 19.334], [-4.463, -2.902, 20.75], [-0.622, -4.801, 20.752], [-4.454, -6.7, 20.75], [-0.615, -8.595, 20.739], [-4.43, -10.492, 20.736], [-0.576, -12.402, 20.715], [-0.594, -0.996, 20.729], [-6.728, -2.908, 22.124], [-2.891, -4.818, 22.145], [0.964, -6.698, 22.132], [-2.856, -8.577, 22.124], [0.998, -10.491, 22.106], [-2.824, -12.408, 22.103], [-2.847, -0.989, 22.107], [-0.132, -2.929, 22.795], [-3.982, -4.828, 22.826], [-0.12, -6.688, 22.821], [-3.948, -8.56, 22.804], [-0.095, -10.479, 22.78], [-3.931, -12.402, 22.753], [-3.948, -1.008, 22.767], [-2.38, -2.928, 24.227], [-6.238, -4.803, 24.282], [-2.347, -6.695, 24.28], [1.51, -8.581, 24.237], [-2.349, -10.462, 24.202], [1.509, -12.401, 24.169], [-6.214, -1.014, 24.173]]}}], "notes_on_the_results": {"notes": ["at electron barriers under 0.11 eV the Fermi level is inside r²SCAN's own conduction band, whose electrons may hold the barrier up", "the search could add or remove atoms at the chemical potentials given, as if from a reservoir, and the interface energy includes what that gained; had the two crystals been their only source, with pure elements left over, the same cells would give 0.47 J/m², or less if those elements reacted in turn"]}, "run_times": ["structure search with the learned potential PET-MAD, 6 runs (102 to 218 atoms): 620 to 1,235 s each on 16 vCPUs (AMD EPYC, Intel Xeon).", "r²SCAN relaxation in our DFT code, 2 runs (102 to 218 atoms): 84 to 246 s each on 16 vCPUs (AMD EPYC).", "r²SCAN single point in our DFT code (102 atoms): 119 s on 16 vCPUs (AMD EPYC).", "r²SCAN single point in our DFT code (218 atoms): 259 s on 16 vCPUs (AMD EPYC)."]}